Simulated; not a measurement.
{"formula": "ErNiSn", "space_group": "Pnma", "property": "optical response and colour of a metal", "method": {"name": "r²SCAN", "program": "our DFT code", "known_error": "In our tests on 21 metals, its reflectance near 633 nm missed the measured one by 4 percentage points in the median, but by 19 to 28 in copper, TiN and AuAl₂, and in an earlier test by 38 in VN."}, "notes": ["The spectrum is that of independent particles, without local fields or spin–orbit coupling. The free electrons' damping isn't calculated, but taken as 0.1 eV. The transitions between bands are smeared by 0.1 eV, and their lifetimes, which would smooth peaks and dips, are left out.", "A reflectance is a flat surface's at normal incidence, and the colour is that of its mirror reflection in daylight. They and ε are means over polarisations. The film is free-standing and has that mean ε, and the sunlight is AM1.5G. The sphere is far smaller than the wavelength, and a value for a range is a mean over photon energy.", "The 4f electrons of Er are held in the core, so every transition from or to them is missing.", "The lowest plasmon is taken as the first energy at which ε₁ rises through zero with an ε₂ under 2, or under 5 if that zero is sharp. The strongest peak of energy loss can lie far higher. Over 8 eV ε₁ often grazes zero, so the plasmon can be many eV wide, and another zero could have counted. Its energy hasn't been tested against measurement.", "The remaining notes are on the crystal's structure and ground state.", "Er is calculated as trivalent, with its 4f electrons held in the core, so their moment and levels are left out. Its PAW file is pslibrary's, regenerated with an added f projector that was set by agreement with VASP.", "The ground state's values with spin–orbit coupling are our DFT code's without it, plus the changes that VASP finds in r²SCAN, since our DFT code can't add it with our PAW files that hold 4f electrons in the core."], "caution": "The crystal's structure or ground state is in some doubt; see the notes after the results.", "structure": {"cell": {"a": 7.029, "b": 4.426, "c": 7.588}, "sites": [["Er", "4c", -0.0134, 0.25, 0.2032], ["Ni", "4c", 0.2011, 0.25, 0.5842], ["Sn", "4c", 0.3092, 0.25, 0.9129]], "relaxed_in": "r²SCAN", "starting_structure": "a measured one from the Crystallography Open Database"}, "values": {"unscreened_plasma_energy_of_free_electrons_eV": 3.66, "least_unscreened_plasma_energy_over_polarisations_eV": 3.28, "polarisation_of_plasmon_and_onset": "along b", "lowest_plasmon_eV": 14.9, "interband_onset_eV": null, "reflectance_percent": {"450 nm": 43, "550 nm": 43, "633 nm": 49, "650 nm": 50}, "permittivity_at_633_nm": {"ε1": 1.8, "ε2": 16}, "interband_ε2": {"0.5 eV": 34, "0.75 eV": 18, "1 eV": 19, "1.25 eV": 19, "1.5 eV": 19, "2 eV": 15, "3 eV": 12, "5 eV": 8.9}, "colour_CIELAB": {"L*": 72, "a*": 4, "b*": 2, "C*": 5}, "sunlight_absorbed_by_an_opaque_piece_percent": 50, "daylight_through_a_10_nm_film_percent": 33, "width_of_hyperbolic_range_eV": 0.0, "absorption_of_a_small_sphere_in_water_um2_per_um3": {"400 to 700 nm": 16, "700 to 1350 nm": 6.8}, "mean_interband_ε2_from_800_to_2500_nm": 20}, "ground_state": {"method": "r²SCAN", "program": "our DFT code", "energy_above_hull_meV_per_atom": 0, "magnetic_order_without_4f_moments": "none"}, "notes_on_the_results": {"notes": ["The free electrons' plasma energy is 3.66 eV (3.3 along a, 4.3 along b and 3.3 along c). The plasmon is given for light polarised along b, where the crystal conducts best. That polarisation's ε₁ first rises through zero at 1.23 eV, but with an ε₂ of 10 that is too damped to count as a plasmon. The lowest zero that is sharp, or has little loss, is the plasmon at 14.90 eV.", "For light polarised along b, the ε₂ of the transitions between bands is already over 1 at 0.3 eV, the lowest energy that is looked at, so no onset is given. A clear window, in which it stays under 1 just above the plasmon, is looked for only where the plasmon lies under 5 eV.", "At 633 nm, by axis, ε is −5.1 + 13i along a, 3.6 + 11i along b and 6.8 + 24i along c. Depending on the polarisation, it reflects 56% along a, 39% along b and 53% along c, a contrast of 17 points.", "The absorption of a small sphere of it in water has no strong, clear peak between 0.5 and 5 eV, but rises to 55 μm² per μm³ by 5 eV. The sphere's plasmon needs ε₁ near −3.5 and a small ε₂.", "From 1.26 eV to 2.25 eV, ε₁ is negative for one polarisation and positive for another, and that is the widest of several such stretches. But to count as hyperbolic it has to be larger in size than ε₂ in both, and no such range is 0.05 eV wide. Within that stretch it comes nearest at 1.72 eV, where ε is −8.4 + 19i along a, 3.5 + 14i along b and 12 + 19i along c.", "The remaining notes are on the crystal's structure and ground state.", "Learned potentials relaxed some other structures of this formula and put them higher, and DFT didn't calculate them, so one may still be lower."]}, "run_times": {"this_property": ["Our DFT code, r²SCAN single point with independent-particle optics (12 atoms, 240 k-points, 109 empty bands): 34 min on 16 vCPUs (AMD EPYC)."]}}